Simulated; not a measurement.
{"formula": "LaFeO3", "space_group": "Pnma", "property": "altermagnetism and spin splitting", "method": {"name": "r²SCAN+U (U = 2.5 eV on Fe)", "program": "dft", "known_error": "Its classing of a given order agreed with a second analysis for all 137 antiferromagnets in our tests, and r²SCAN overstated the largest splitting by 40% in the one metal that we set against photoemission (Yang et al., arXiv:2405.12575)."}, "notes": ["In the calculated order, spins are opposed in all of the Fe–Fe pairs at 3.94 Å and in none at 5.57 Å. The real crystal's pattern can be another.", "A mean splitting is over a k-mesh with points where symmetry allows no splitting, which in our tests made it typically 5% too low, and can hide most of a small one.", "The search can miss an order that alternates from cell to cell, which would be no altermagnet. In our tests on 166 altermagnets that such a search had put below all other sorts of order, a missed one cut that lead by over 25% in a quarter of them, and lay below the altermagnet in two.", "The remaining notes are on the crystal's structure and ground state.", "In our tests on oxides, the gap in r²SCAN with a U missed measured ones by 0.5 eV on average, and was about as often too wide as too narrow.", "r²SCAN+U can choose the wrong magnetic order, or give one to a crystal that really has none."], "structure": {"cell": {"a": 5.588, "b": 7.868, "c": 5.558}, "sites": [["La", "4c", 0.0328, 0.25, 0.4928], ["Fe", "4a", 0, 0, 0], ["O", "4c", 0.4838, 0.25, 0.5768], ["O", "8d", 0.2157, 0.541, 0.7163]], "relaxed_in": "r²SCAN+U (U = 2.5 eV on Fe)", "starting_structure": "a measured one from the Crystallography Open Database"}, "values": {"is_altermagnet": true, "largest_spin_moment_within_a_sphere_μB": 3.93, "wave_type": "d", "mean_splitting_in_the_top_1_eV_of_filled_states_eV": 0.012, "mean_splitting_in_the_bottom_1_eV_of_empty_states_eV": 0.005, "largest_splitting_in_those_filled_states_eV": 0.095, "is_clearly_below_other_sorts_of_order": true, "best_other_order_less_best_altermagnet_meV_per_magnetic_atom": 33}, "measured": ["Measured: ordered moment 4 μB (for Fe, 290 K, neutron powder diffraction).", "Measured: ordered moment 4.6 μB (for Fe).", "Measured: ordered moment 4.6 μB (orthorhombic perovskite, for Fe)."], "ground_state": {"method": "r²SCAN+U", "program": "dft", "energy_above_hull_meV_per_atom": 0, "magnetic_order": "antiferromagnetic"}, "notes_on_the_results": {"notes": ["It is an altermagnet, of d-wave type. No translation or inversion takes one spin's atoms to the other's, but a twofold screw rotation does. So the two spins' bands are split, with a sign that changes across two surfaces through Γ. Of the orders that were searched, the best that isn't an altermagnet lies 33 meV per Fe higher. That compares the best order of each sort on the structure and k-points of the search's rougher runs, and so leaves out what each gains by relaxing.", "The splittings leave out spin–orbit coupling, and are between each band and the same band of the other spin at its k-point. The largest splitting found in the top 1 eV of the filled states is 0.095 eV, between −0.66 and −0.56 eV from the valence top, at a point near k = (0.25, 0.17, 0.42). Bands are paired in order of energy, which understates a splitting where they cross. Here k is in the reciprocal axes of the conventional cell."]}}